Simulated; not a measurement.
{"formula": "LuCu4Al", "space_group": "Cmmm", "property": "optical response and colour of a metal", "method": {"name": "r²SCAN", "program": "dft", "known_error": "In our tests on 21 metals, its reflectance near 633 nm missed the measured one by 4 percentage points in the median, but by 19 to 28 in copper, TiN and AuAl₂, and in an earlier test by 38 in VN."}, "notes": ["The spectrum is that of independent particles, without local fields or spin–orbit coupling. The free electrons' damping isn't calculated, but taken as 0.1 eV. The transitions between bands are smeared by 0.1 eV, and their lifetimes, which would smooth peaks and dips, are left out.", "A reflectance is a flat surface's at normal incidence, and the colour is that of its mirror reflection in daylight. They and ε are means over polarisations. The film is free-standing and has that mean ε, and the sunlight is AM1.5G. The sphere is far smaller than the wavelength, and a value for a range is a mean over photon energy.", "r²SCAN puts the filled d bands of Cu too high, so any transitions from them begin too low, in a true metal by some tenths of an eV.", "The lowest plasmon is taken as the first energy at which ε₁ rises through zero with an ε₂ under 2, or under 5 if that zero is sharp. The strongest peak of energy loss can lie far higher. Over 8 eV ε₁ often grazes zero, so the plasmon can be many eV wide, and another zero could have counted. Its energy hasn't been tested against measurement."], "structure": {"cell": {"a": 5.009, "b": 8.556, "c": 4.096}, "sites": [["Lu", "2a", 0, 0, 0], ["Cu", "4f", 0.25, 0.25, 0.5], ["Cu", "4i", 0, 0.3325, 0], ["Al", "2c", 0.5, 0, 0.5]], "relaxed_in": "r²SCAN", "starting_structure": "a calculated one, made by putting other elements into a structure from the Materials Project or the Crystallography Open Database and relaxing it with the learned potential PET-OMat"}, "values": {"unscreened_plasma_energy_of_free_electrons_eV": 6.54, "least_unscreened_plasma_energy_over_polarisations_eV": 5.85, "polarisation_of_plasmon_and_onset": "along c", "lowest_plasmon_eV": 14.08, "interband_onset_eV": null, "reflectance_percent": {"450 nm": 41, "550 nm": 63, "633 nm": 76, "650 nm": 78}, "permittivity_at_633_nm": {"ε1": -12, "ε2": 7.0}, "interband_ε2": {"0.5 eV": 69, "0.75 eV": 41, "1 eV": 25, "1.25 eV": 20, "1.5 eV": 13, "2 eV": 6.3, "3 eV": 7.4, "5 eV": 7.1}, "plasmonic_quality_−ε1/ε2_at_633_nm": 1.7, "colour_CIELAB": {"L*": 84, "a*": 3, "b*": 21, "C*": 21}, "sunlight_absorbed_by_an_opaque_piece_percent": 27, "daylight_through_a_10_nm_film_percent": 47, "width_of_hyperbolic_range_eV": 0.0, "absorption_of_a_small_sphere_in_water_um2_per_um3": {"400 to 700 nm": 31, "700 to 1350 nm": 2.9}, "mean_interband_ε2_from_800_to_2500_nm": 30}, "ground_state": {"method": "r²SCAN", "program": "dft", "energy_above_hull_meV_per_atom": 0, "magnetic_order": "none"}, "notes_on_the_results": {"notes": ["The free electrons' plasma energy is 6.54 eV (5.9 along a, 6.7 along b and 7.0 along c). The plasmon is given for light polarised along c, where the crystal conducts best. That polarisation's ε₁ first rises through zero at 3.79 eV, but with an ε₂ of 6.1 that is too damped to count as a plasmon. The lowest zero that is sharp, or has little loss, is the plasmon at 14.08 eV.", "Up to 8 eV, the mean ε₂ of the transitions between bands has a local peak of 8.6 at 4.2 eV. For light polarised along c, the ε₂ of the transitions between bands is already over 1 at 0.3 eV, the lowest energy that is looked at, so no onset is given. A clear window, in which it stays under 1 just above the plasmon, is looked for only where the plasmon lies under 5 eV.", "At 633 nm, depending on the polarisation, it reflects 73% along a, 80% along b and 76% along c, a contrast of 7 points.", "The absorption of a small sphere of it in water has no strong, clear peak between 0.5 and 5 eV, but rises to 67 μm² per μm³ by 5 eV. The sphere's plasmon needs ε₁ near −3.5 and a small ε₂.", "From 4.04 eV to 5.11 eV, ε₁ is negative for one polarisation and positive for another, and that is the widest of several such stretches. But to count as hyperbolic it has to be larger in size than ε₂ in both, and no such range is 0.05 eV wide. Within that stretch it comes nearest at 4.48 eV, where ε is −1.9 + 7.2i along a, −0.89 + 11i along b and 1.6 + 7.0i along c."]}, "run_times": {"this_property": ["r²SCAN single point with independent-particle optics (6 atoms, 756 k-points, 86 bands, k·p interpolation between the k-points): 2.9 min on 4 vCPUs (Intel Xeon)."]}}